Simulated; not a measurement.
{"formula": "Hf3Cu2Zn4", "space_group": "C2/m", "property": "optical response and colour of a metal", "method": {"name": "r²SCAN", "program": "dft", "known_error": "In our tests on 21 metals, its reflectance near 633 nm missed the measured one by 4 percentage points in the median, but by 19 to 28 in copper, TiN and AuAl₂, and in an earlier test by 38 in VN."}, "notes": ["The spectrum is that of independent particles, without local fields or spin–orbit coupling. The free electrons' damping isn't calculated, but taken as 0.1 eV. The transitions between bands are smeared by 0.1 eV, and their lifetimes, which would smooth peaks and dips, are left out.", "A reflectance is a flat surface's at normal incidence, and the colour is that of its mirror reflection in daylight. They and ε are means over polarisations. The film is free-standing and has that mean ε, and the sunlight is AM1.5G. The sphere is far smaller than the wavelength, and a value for a range is a mean over photon energy. The dip is the lowest clear local minimum from 390 to 750 nm, and its place is only rough.", "r²SCAN puts the filled d bands of Cu too high, so any transitions from them begin too low, in a true metal by some tenths of an eV.", "The lowest plasmon is taken as the first energy at which ε₁ rises through zero with an ε₂ under 2, or under 5 if that zero is sharp. The strongest peak of energy loss can lie far higher. Over 8 eV ε₁ often grazes zero, so the plasmon can be many eV wide, and another zero could have counted. Its energy hasn't been tested against measurement."], "structure": {"cell": {"a": 9.626, "b": 4.253, "c": 7.951, "beta": 117.82}, "sites": [["Hf", "2a", 0, 0, 0], ["Hf", "4i", 0.3273, 0, 0.343], ["Cu", "4i", 0.4022, 0, 0.7339], ["Zn", "4i", 0.0439, 0, 0.3778], ["Zn", "4i", 0.2798, 0, 0.9448]], "relaxed_in": "r²SCAN", "starting_structure": "a calculated one from the Alexandria database"}, "values": {"unscreened_plasma_energy_of_free_electrons_eV": 4.56, "least_unscreened_plasma_energy_over_polarisations_eV": 3.85, "polarisation_of_plasmon_and_onset": "in the direction in which the crystal conducts best", "lowest_plasmon_eV": 15.84, "interband_onset_eV": null, "reflectance_percent": {"450 nm": 43, "550 nm": 51, "633 nm": 56, "650 nm": 57}, "permittivity_at_633_nm": {"ε1": -4.9, "ε2": 16}, "dip_in_reflectance": {"wavelength_nm": 410, "reflectance_percent": 40}, "interband_ε2": {"0.5 eV": 46, "0.75 eV": 19, "1 eV": 17, "1.25 eV": 19, "1.5 eV": 21, "2 eV": 15, "3 eV": 9.7, "5 eV": 8.9}, "plasmonic_quality_−ε1/ε2_at_633_nm": 0.3, "colour_CIELAB": {"L*": 77, "a*": 1, "b*": 9, "C*": 9}, "sunlight_absorbed_by_an_opaque_piece_percent": 43, "daylight_through_a_10_nm_film_percent": 33, "width_of_hyperbolic_range_eV": 0.0, "absorption_of_a_small_sphere_in_water_um2_per_um3": {"400 to 700 nm": 19, "700 to 1350 nm": 6.8}, "mean_interband_ε2_from_800_to_2500_nm": 21}, "ground_state": {"method": "r²SCAN", "program": "dft", "energy_above_hull_meV_per_atom": 51, "magnetic_order": "none"}, "notes_on_the_results": {"notes": ["The free electrons' plasma energy is 4.56 eV (5.6 at 47° from a, 4.1 at 19° from c and 3.8 along b). The plasmon is given for light polarised in the direction in which the crystal conducts best. That polarisation's ε₁ first rises through zero at 4.00 eV, but with an ε₂ of 6.1 that is too damped to count as a plasmon. The lowest zero that is sharp, or has little loss, is the plasmon at 15.84 eV.", "Up to 8 eV, the mean ε₂ of the transitions between bands has local peaks of 22 at 1.6 eV, 12 at 3.4 eV and 9.3 at 6.6 eV. For light polarised in the direction in which the crystal conducts best, the ε₂ of the transitions between bands is already over 1 at 0.3 eV, the lowest energy that is looked at, so no onset is given. A clear window, in which it stays under 1 just above the plasmon, is looked for only where the plasmon lies under 5 eV.", "At 633 nm, by axis, ε is −15 + 20i at 53° from a, −0.68 + 15i at 25° from c and 0.73 + 15i along b. Depending on the polarisation, the reflectance runs from 48 to 71%, a contrast of 23 points.", "The absorption of a small sphere of it in water has no strong, clear peak between 0.5 and 5 eV, but rises to 45 μm² per μm³ by 5 eV. The sphere's plasmon needs ε₁ near −3.5 and a small ε₂.", "From 1.37 eV to 4.01 eV, ε₁ is negative for one polarisation and positive for another, and that is the widest of several such stretches. But to count as hyperbolic it has to be larger in size than ε₂ in both, and no such range is 0.05 eV wide. Within that stretch it comes nearest at 2.85 eV, where ε is −3.8 + 8.9i at 53° from a and 4.2 + 9.9i at 26° from c."]}, "run_times": {"this_property": ["r²SCAN single point with independent-particle optics (9 atoms, 400 k-points, 200-point k-mesh for the optics, 143 bands, k·p interpolation between the k-points): 3.2 min on 4 vCPUs (AMD EPYC)."]}}